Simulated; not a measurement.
{"material": "amorphous B₀.₆Al₀.₄O₁.₅ on InP", "family": "amorphous insulators on silicon, germanium and other cubic channels", "design": {"channel": "InP", "host": "B", "guest": "Al", "share": 0.4, "nitrogen": 0}, "what": "one periodic stack of amorphous B₀.₆Al₀.₄O₁.₅ and InP(001), with two interfaces", "formula": "Al28In48B42O117P40", "method": "A stack is periodic, with two abrupt interfaces on InP(001), and has no native oxide, interlayer, hydrogen or fixed charge. Both of the channel's faces end in In. The insulator has just enough extra anions to take the electrons of the faces' cut bonds. The insulator was melted and quenched between the faces by the learned potential PET-MAD, with every mass set to 25 u, under restraints that keep the channel whole, its back bonds free of anions, the anions apart and the film unpolarised. Then r²SCAN relaxed it for up to about eight steps at one k-point, with the channel's inner planes held, and lined up the two sides by the potentials at their atoms. The insulator's edges are medians over 6 cells of the glass alone, which PET-MAD quenched and r²SCAN relaxed. They are from PBE0 with 1/ε∞ of exact exchange, in one snapshot of PET-MAD's zero-point and 300 K vibrations. The channel's edges are HSE06's at r²SCAN's lattice, with the valence edge raised as spin–orbit coupling raises r²SCAN's. The code is our DFT code, but for the channel's lattice and spin–orbit shift and the glass's ε∞, which are VASP's.", "check_against_measurements": {"summary": "This method failed its check, against internal photoemission from one group on 12 channels and photoemission from seven groups on silicon. Between channels, a change in the insulator's conduction edge over the channel's valence edge was 0.68 eV off (root mean square), where 0.5 was allowed and predicting no change gives 0.70. A change of insulator was 0.69 eV off for electrons, against 0.64, and 0.87 for holes, against 0.92. Without silica, both were about twice as far off as predicting no change. Against internal photoemission, the conduction edges of insulators other than silica lay 0.5 eV too low on silicon, on average, and 0.5 eV too high on germanium. Barriers for holes were 0.7 eV too high on average, and Al₂O₃'s and HfO₂'s on silicon 0.9 to 2.3 eV too high. Nine of the alloy channels weren't compared, SiGe among them. The channel's gap, which the barrier for electrons subtracts, is unchecked, as are the density, the permittivity and the bonds.", "properties": {}}, "caveats": ["The potential feels no long-range field, and it sets where the ions near the interface end up, and so the interface's dipole. Melting eight pairs again in r²SCAN moved their mean barriers by up to 0.7 eV, and the standard errors leave that out.", "A stack has a gap if r²SCAN gives it over 0.3 eV at its one k-point. The others are averaged in, and the mean is unsound if they are the majority.", "By our own rule, a cell is partly crystallised if its cations' strongest Bragg peak is over half a perfect crystal's. Glassy ones have 0.15 to 0.4 of it, and some lie between.", "The hybrid's gaps of these glasses can miss those of real films by about 2 eV either way. Silica's is 9.9 eV against a measured 8.9 (Afanas'ev and Stesmans, 2000)."], "this_stack": {"electron_barrier_ev": 4.2, "hole_barrier_ev": 3.291, "r2scan_gap_at_one_k_point_ev": 1.878}, "mean_of_all_stacks": {"electron_barrier_ev": 4.409, "hole_barrier_ev": 3.082, "percent_with_a_gap": 100.0}, "partly_crystallised": false, "strongest_bragg_peak_of_the_cations": 0.135, "mean_atom_of_the_channel_faces": {"bonds_to_insulator_anions": 2.938, "bonds_to_insulator_cations": 0.25, "bonds_along_the_face": 0.0, "share_with_under_four_bonds": 0.0}, "largest_force_left_ev_angstrom": 0.075, "quench_ps": 13.8, "structure_from_learned_potential": {"lattice_angstrom": [[11.81, 0.0, 0.0], [0.0, 11.81, 0.0], [0.0, 0.0, 34.544]], "sites_fractional": [["In", 0.9828, 0.9507, 0.4295], ["In", 0.2453, 0.2356, 0.4232], ["In", 0.9741, 0.5022, 0.4175], ["In", 0.2389, 0.7776, 0.4242], ["In", 0.5136, 0.9988, 0.4346], ["In", 0.7545, 0.2247, 0.425], ["In", 0.5033, 0.5066, 0.4244], ["In", 0.7108, 0.761, 0.4333], ["P", 0.123, 0.3776, 0.3856], ["P", 0.3896, 0.1221, 0.3862], ["P", 0.1203, 0.8828, 0.3775], ["P", 0.3656, 0.6284, 0.3867], ["P", 0.6297, 0.3688, 0.3872], ["P", 0.8874, 0.113, 0.3834], ["P", 0.6109, 0.8759, 0.3814], ["P", 0.8538, 0.6432, 0.3847], ["In", 0.9995, 0.2477, 0.3419], ["In", 0.2582, 0.0082, 0.3414], ["In", 0.995, 0.7469, 0.3405], ["In", 0.2496, 0.5003, 0.3423], ["In", 0.5028, 0.2509, 0.3421], ["In", 0.7486, 0.9976, 0.3428], ["In", 0.4935, 0.7464, 0.3414], ["In", 0.7482, 0.4996, 0.3423], ["P", 0.125, 0.125, 0.2991], ["P", 0.375, 0.375, 0.2991], ["P", 0.125, 0.625, 0.2991], ["P", 0.375, 0.875, 0.2991], ["P", 0.625, 0.125, 0.2991], ["P", 0.875, 0.375, 0.2991], ["P", 0.625, 0.625, 0.2991], ["P", 0.875, 0.875, 0.2991], ["In", 0.0, 0.0, 0.2564], ["In", 0.25, 0.25, 0.2564], ["In", 0.0, 0.5, 0.2564], ["In", 0.25, 0.75, 0.2564], ["In", 0.5, 0.0, 0.2564], ["In", 0.75, 0.25, 0.2564], ["In", 0.5, 0.5, 0.2564], ["In", 0.75, 0.75, 0.2564], ["P", 0.125, 0.375, 0.2137], ["P", 0.375, 0.125, 0.2137], ["P", 0.125, 0.875, 0.2137], ["P", 0.375, 0.625, 0.2137], ["P", 0.625, 0.375, 0.2137], ["P", 0.875, 0.125, 0.2137], ["P", 0.625, 0.875, 0.2137], ["P", 0.875, 0.625, 0.2137], ["In", 0.0, 0.25, 0.1709], ["In", 0.25, 0.0, 0.1709], ["In", 0.0, 0.75, 0.1709], ["In", 0.25, 0.5, 0.1709], ["In", 0.5, 0.25, 0.1709], ["In", 0.75, 0.0, 0.1709], ["In", 0.5, 0.75, 0.1709], ["In", 0.75, 0.5, 0.1709], ["P", 0.125, 0.125, 0.1282], ["P", 0.375, 0.375, 0.1282], ["P", 0.125, 0.625, 0.1282], ["P", 0.375, 0.875, 0.1282], ["P", 0.625, 0.125, 0.1282], ["P", 0.875, 0.375, 0.1282], ["P", 0.625, 0.625, 0.1282], ["P", 0.875, 0.875, 0.1282], ["In", 0.9988, 0.0011, 0.0858], ["In", 0.2489, 0.2517, 0.0842], ["In", 0.9982, 0.5002, 0.0844], ["In", 0.2451, 0.7531, 0.0875], ["In", 0.4973, 0.0037, 0.0879], ["In", 0.7495, 0.2543, 0.0861], ["In", 0.5065, 0.4938, 0.0866], ["In", 0.757, 0.7448, 0.0845], ["P", 0.121, 0.375, 0.0406], ["P", 0.3824, 0.1274, 0.0427], ["P", 0.1149, 0.8672, 0.0439], ["P", 0.3763, 0.6249, 0.0511], ["P", 0.6347, 0.3807, 0.0417], ["P", 0.8789, 0.1346, 0.0439], ["P", 0.6197, 0.8751, 0.0475], ["P", 0.8837, 0.6257, 0.0388], ["In", 0.9991, 0.2497, 0.9953], ["In", 0.2597, 0.9846, 0.009], ["In", 0.0263, 0.7287, 0.993], ["In", 0.2543, 0.5105, 0.0063], ["In", 0.512, 0.2525, 0.0005], ["In", 0.7362, 0.01, 0.0115], ["In", 0.4916, 0.7497, 0.0078], ["In", 0.7451, 0.5159, 0.9949], ["B", 0.2896, 0.5717, 0.7688], ["O", 0.0063, 0.5915, 0.4692], ["B", 0.3434, 0.3439, 0.9565], ["B", 0.5349, 0.3053, 0.7728], ["B", 0.3715, 0.4547, 0.7134], ["Al", 0.8505, 0.8541, 0.9258], ["Al", 0.2646, 0.7464, 0.8677], ["O", 0.2262, 0.853, 0.5615], ["O", 0.1401, 0.112, 0.9851], ["Al", 0.9953, 0.5468, 0.5201], ["O", 0.4231, 0.6591, 0.9527], ["O", 0.9831, 0.3895, 0.7221], ["O", 0.1414, 0.0983, 0.4376], ["O", 0.9319, 0.1763, 0.549], ["B", 0.3724, 0.8148, 0.4837], ["O", 0.3278, 0.952, 0.7613], ["O", 0.6209, 0.677, 0.9001], ["O", 0.2388, 0.5507, 0.8067], ["O", 0.3846, 0.3932, 0.9893], ["O", 0.8481, 0.0794, 0.6778], ["B", 0.6184, 0.386, 0.9235], ["O", 0.2948, 0.067, 0.8288], ["Al", 0.3028, 0.2607, 0.7384], ["B", 0.4032, 0.3123, 0.4791], ["Al", 0.8787, 0.1194, 0.5065], ["O", 0.1349, 0.8425, 0.749], ["O", 0.8265, 0.9604, 0.8199], ["O", 0.5775, 0.3881, 0.8881], ["Al", 0.1051, 0.6354, 0.8147], ["O", 0.8794, 0.3124, 0.6705], ["O", 0.9549, 0.4883, 0.9091], ["B", 0.693, 0.184, 0.9502], ["B", 0.6499, 0.7662, 0.8795], ["O", 0.3286, 0.4315, 0.5406], ["Al", 0.7667, 0.9245, 0.5521], ["Al", 0.5479, 0.9193, 0.5167], ["O", 0.9426, 0.7594, 0.9438], ["O", 0.4331, 0.2415, 0.7695], ["O", 0.8715, 0.1943, 0.6135], ["Al", 0.4754, 0.4284, 0.5381], ["O", 0.6236, 0.926, 0.5576], ["O", 0.2916, 0.9905, 0.6072], ["Al", 0.4214, 0.8598, 0.6607], ["Al", 0.754, 0.1985, 0.6517], ["B", 0.7335, 0.9724, 0.4677], ["O", 0.187, 0.6534, 0.9769], ["Al", 0.4956, 0.3884, 0.8475], ["B", 0.2409, 0.5046, 0.5426], ["O", 0.2396, 0.2479, 0.7888], ["O", 0.4848, 0.044, 0.4955], ["O", 0.1227, 0.9471, 0.9482], ["O", 0.2569, 0.6126, 0.5528], ["B", 0.3189, 0.9955, 0.7229], ["O", 0.0388, 0.1279, 0.6647], ["O", 0.7468, 0.8308, 0.8883], ["O", 0.4141, 0.5042, 0.8367], ["O", 0.8262, 0.7907, 0.5473], ["Al", 0.3992, 0.9822, 0.8056], ["O", 0.8793, 0.4096, 0.9695], ["O", 0.6373, 0.8926, 0.4743], ["B", 0.1253, 0.2405, 0.8002], ["B", 0.624, 0.6033, 0.4961], ["O", 0.6089, 0.6204, 0.4558], ["O", 0.067, 0.6995, 0.5179], ["O", 0.2506, 0.3839, 0.9387], ["O", 0.0458, 0.6372, 0.7704], ["O", 0.647, 0.0476, 0.8688], ["O", 0.8145, 0.0322, 0.7566], ["O", 0.8251, 0.2436, 0.4842], ["O", 0.5002, 0.0818, 0.8214], ["B", 0.3032, 0.099, 0.5931], ["O", 0.1183, 0.6638, 0.6889], ["Al", 0.2951, 0.7372, 0.9545], ["O", 0.3068, 0.6783, 0.7578], ["Al", 0.0505, 0.7192, 0.73], ["B", 0.5392, 0.0699, 0.8609], ["O", 0.7814, 0.3851, 0.7249], ["O", 0.4229, 0.8395, 0.8111], ["O", 0.1951, 0.7674, 0.8228], ["O", 0.3918, 0.2789, 0.8564], ["O", 0.3852, 0.8671, 0.4479], ["O", 0.9719, 0.0913, 0.9521], ["O", 0.5151, 0.9527, 0.6419], ["B", 0.6105, 0.3566, 0.607], ["O", 0.9919, 0.0656, 0.4789], ["O", 0.6849, 0.0701, 0.4464], ["O", 0.1068, 0.4081, 0.8716], ["O", 0.9858, 0.7452, 0.6444], ["O", 0.7059, 0.6709, 0.5112], ["O", 0.9801, 0.9366, 0.6587], ["B", 0.2721, 0.691, 0.6279], ["B", 0.1694, 0.2511, 0.5967], ["O", 0.8707, 0.5934, 0.5405], ["O", 0.0576, 0.7866, 0.4536], ["O", 0.3355, 0.6104, 0.6445], ["Al", 0.3723, 0.1931, 0.8983], ["O", 0.2683, 0.5999, 0.8721], ["B", 0.1572, 0.9051, 0.9127], ["O", 0.782, 0.0085, 0.5057], ["O", 0.3635, 0.3461, 0.7028], ["O", 0.367, 0.124, 0.5622], ["O", 0.029, 0.3193, 0.9391], ["O", 0.0773, 0.0318, 0.7329], ["O", 0.861, 0.3973, 0.4464], ["B", 0.4733, 0.8052, 0.8458], ["O", 0.6368, 0.1267, 0.9796], ["O", 0.1467, 0.2691, 0.7199], ["B", 0.8817, 0.1255, 0.5806], ["O", 0.0299, 0.5881, 0.8546], ["B", 0.0863, 0.6909, 0.6525], ["O", 0.0498, 0.3046, 0.7792], ["O", 0.6345, 0.664, 0.9839], ["B", 0.0595, 0.3237, 0.7407], ["Al", 0.9844, 0.254, 0.6406], ["O", 0.5678, 0.3381, 0.808], ["Al", 0.207, 0.7356, 0.5328], ["O", 0.097, 0.315, 0.6191], ["B", 0.8807, 0.3641, 0.706], ["Al", 0.1732, 0.0887, 0.8577], ["B", 0.8787, 0.3484, 0.4813], ["O", 0.09, 0.2444, 0.4817], ["O", 0.3956, 0.3948, 0.4531], ["Al", 0.0751, 0.3179, 0.5257], ["B", 0.9613, 0.8269, 0.6715], ["O", 0.0893, 0.1744, 0.8293], ["O", 0.791, 0.152, 0.9338], ["O", 0.2181, 0.185, 0.8962], ["O", 0.4035, 0.2496, 0.9443], ["B", 0.4141, 0.6291, 0.6742], ["O", 0.6807, 0.3252, 0.6317], ["O", 0.1449, 0.9596, 0.8794], ["B", 0.0425, 0.7014, 0.4785], ["O", 0.2883, 0.1116, 0.7184], ["O", 0.6506, 0.1009, 0.639], ["O", 0.3282, 0.9274, 0.6933], ["O", 0.8769, 0.9908, 0.8999], ["B", 0.6935, 0.309, 0.7238], ["Al", 0.1412, 0.1259, 0.7028], ["O", 0.5931, 0.3329, 0.7406], ["O", 0.5572, 0.5282, 0.5147], ["Al", 0.2611, 0.8075, 0.776], ["O", 0.6315, 0.9866, 0.6964], ["O", 0.7081, 0.2074, 0.7054], ["O", 0.8195, 0.902, 0.4472], ["O", 0.4045, 0.7866, 0.8757], ["O", 0.9457, 0.3934, 0.5106], ["O", 0.2716, 0.7522, 0.4858], ["O", 0.1273, 0.4668, 0.5325], ["B", 0.9501, 0.4102, 0.938], ["B", 0.8703, 0.9751, 0.7845], ["B", 0.0767, 0.0504, 0.96], ["O", 0.5413, 0.3927, 0.5823], ["B", 0.3106, 0.5469, 0.8407], ["O", 0.3211, 0.8018, 0.6214], ["B", 0.8037, 0.6858, 0.5349], ["O", 0.3492, 0.8507, 0.983], ["B", 0.0782, 0.1384, 0.467], ["Al", 0.744, 0.0588, 0.715], ["O", 0.1597, 0.68, 0.6214], ["B", 0.5997, 0.0137, 0.6584], ["O", 0.6249, 0.4818, 0.946], ["Al", 0.7684, 0.971, 0.8633], ["O", 0.462, 0.7299, 0.6795], ["O", 0.3126, 0.4759, 0.7488], ["B", 0.0587, 0.9358, 0.7527], ["O", 0.9763, 0.9254, 0.7795], ["B", 0.0321, 0.4953, 0.8772], ["B", 0.9515, 0.0417, 0.668], ["O", 0.4354, 0.5371, 0.6973], ["O", 0.481, 0.2976, 0.5099], ["O", 0.5893, 0.8061, 0.8482], ["O", 0.1592, 0.2482, 0.558], ["B", 0.8613, 0.0528, 0.936], ["O", 0.3307, 0.2206, 0.4787], ["O", 0.8446, 0.0193, 0.5804], ["O", 0.8137, 0.9594, 0.9611], ["O", 0.9432, 0.8043, 0.7092], ["Al", 0.3679, 0.1979, 0.8144], ["Al", 0.5643, 0.6201, 0.941], ["O", 0.4413, 0.8179, 0.5139], ["Al", 0.4126, 0.1535, 0.5172], ["O", 0.6432, 0.2874, 0.9436], ["B", 0.2763, 0.8839, 0.594], ["Al", 0.1505, 0.3196, 0.9079], ["O", 0.2459, 0.1799, 0.6147], ["O", 0.2131, 0.7999, 0.914], ["O", 0.4614, 0.0814, 0.89]]}, "structure_after_r2scan": {"lattice_angstrom": [[11.81, 0.0, 0.0], [0.0, 11.81, 0.0], [0.0, 0.0, 34.544]], "sites_fractional": [["In", 0.9886, 0.9516, 0.4274], ["In", 0.2533, 0.2368, 0.424], ["In", 0.979, 0.4985, 0.4165], ["In", 0.2429, 0.7759, 0.4233], ["In", 0.52, 0.9945, 0.4339], ["In", 0.7597, 0.223, 0.4261], ["In", 0.5016, 0.5012, 0.4224], ["In", 0.7191, 0.7553, 0.4343], ["P", 0.1274, 0.3745, 0.3856], ["P", 0.3941, 0.1211, 0.3864], ["P", 0.124, 0.8805, 0.3764], ["P", 0.365, 0.6259, 0.3861], ["P", 0.6332, 0.3657, 0.3874], ["P", 0.8891, 0.1128, 0.3831], ["P", 0.6166, 0.8701, 0.3817], ["P", 0.8567, 0.6401, 0.385], ["In", 0.0006, 0.2478, 0.3419], ["In", 0.2602, 0.0102, 0.3415], ["In", 0.9951, 0.746, 0.3405], ["In", 0.2491, 0.4993, 0.3416], ["In", 0.5042, 0.2512, 0.342], ["In", 0.7486, 0.9973, 0.3431], ["In", 0.4941, 0.7463, 0.3416], ["In", 0.7485, 0.4992, 0.3424], ["P", 0.125, 0.125, 0.2991], ["P", 0.375, 0.375, 0.2991], ["P", 0.125, 0.625, 0.2991], ["P", 0.375, 0.875, 0.2991], ["P", 0.625, 0.125, 0.2991], ["P", 0.875, 0.375, 0.2991], ["P", 0.625, 0.625, 0.2991], ["P", 0.875, 0.875, 0.2991], ["In", 0.0, 0.0, 0.2564], ["In", 0.25, 0.25, 0.2564], ["In", 0.0, 0.5, 0.2564], ["In", 0.25, 0.75, 0.2564], ["In", 0.5, 0.0, 0.2564], ["In", 0.75, 0.25, 0.2564], ["In", 0.5, 0.5, 0.2564], ["In", 0.75, 0.75, 0.2564], ["P", 0.125, 0.375, 0.2137], ["P", 0.375, 0.125, 0.2137], ["P", 0.125, 0.875, 0.2137], ["P", 0.375, 0.625, 0.2137], ["P", 0.625, 0.375, 0.2137], ["P", 0.875, 0.125, 0.2137], ["P", 0.625, 0.875, 0.2137], ["P", 0.875, 0.625, 0.2137], ["In", 0.0, 0.25, 0.1709], ["In", 0.25, 0.0, 0.1709], ["In", 0.0, 0.75, 0.1709], ["In", 0.25, 0.5, 0.1709], ["In", 0.5, 0.25, 0.1709], ["In", 0.75, 0.0, 0.1709], ["In", 0.5, 0.75, 0.1709], ["In", 0.75, 0.5, 0.1709], ["P", 0.125, 0.125, 0.1282], ["P", 0.375, 0.375, 0.1282], ["P", 0.125, 0.625, 0.1282], ["P", 0.375, 0.875, 0.1282], ["P", 0.625, 0.125, 0.1282], ["P", 0.875, 0.375, 0.1282], ["P", 0.625, 0.625, 0.1282], ["P", 0.875, 0.875, 0.1282], ["In", 0.9982, 0.0015, 0.0859], ["In", 0.2482, 0.2522, 0.0843], ["In", 0.9967, 0.5012, 0.0844], ["In", 0.2442, 0.7537, 0.0873], ["In", 0.4968, 0.0039, 0.0877], ["In", 0.7484, 0.2556, 0.086], ["In", 0.5056, 0.4947, 0.0865], ["In", 0.7565, 0.7446, 0.0847], ["P", 0.1187, 0.3744, 0.0406], ["P", 0.3818, 0.1284, 0.0423], ["P", 0.1124, 0.8671, 0.0434], ["P", 0.3748, 0.6249, 0.0505], ["P", 0.6334, 0.3818, 0.041], ["P", 0.8772, 0.1348, 0.0438], ["P", 0.618, 0.8728, 0.0471], ["P", 0.8783, 0.6238, 0.0381], ["In", 0.9968, 0.249, 0.9955], ["In", 0.2579, 0.9856, 0.0094], ["In", 0.0204, 0.7275, 0.9934], ["In", 0.2523, 0.5084, 0.0062], ["In", 0.5118, 0.2523, 0.0], ["In", 0.7343, 0.0097, 0.0118], ["In", 0.4901, 0.7491, 0.0067], ["In", 0.739, 0.5151, 0.993], ["B", 0.3037, 0.5716, 0.7736], ["O", 0.0203, 0.5857, 0.4676], ["B", 0.3432, 0.3445, 0.9567], ["B", 0.521, 0.295, 0.7711], ["B", 0.3672, 0.454, 0.7155], ["Al", 0.8447, 0.8517, 0.9264], ["Al", 0.2581, 0.7453, 0.871], ["O", 0.2357, 0.8485, 0.5599], ["O", 0.1384, 0.1135, 0.9847], ["Al", 0.0111, 0.5414, 0.5184], ["O", 0.4157, 0.6563, 0.9525], ["O", 0.9615, 0.385, 0.7243], ["O", 0.1483, 0.096, 0.4348], ["O", 0.9366, 0.1591, 0.5508], ["B", 0.3819, 0.8072, 0.482], ["O", 0.3357, 0.959, 0.7603], ["O", 0.608, 0.6785, 0.898], ["O", 0.2534, 0.5481, 0.8114], ["O", 0.3843, 0.3921, 0.9896], ["O", 0.849, 0.0547, 0.6775], ["B", 0.6199, 0.3789, 0.9217], ["O", 0.2948, 0.0795, 0.8276], ["Al", 0.2847, 0.2602, 0.7384], ["B", 0.4119, 0.3051, 0.4791], ["Al", 0.8894, 0.1123, 0.5069], ["O", 0.1464, 0.8382, 0.7532], ["O", 0.8223, 0.9426, 0.8211], ["O", 0.5944, 0.3668, 0.8846], ["Al", 0.1142, 0.6284, 0.8156], ["O", 0.8767, 0.2925, 0.6717], ["O", 0.9529, 0.4853, 0.9077], ["B", 0.6914, 0.1809, 0.9506], ["B", 0.6382, 0.7718, 0.8799], ["O", 0.347, 0.4308, 0.5376], ["Al", 0.7748, 0.9135, 0.5507], ["Al", 0.5561, 0.9115, 0.516], ["O", 0.9371, 0.7557, 0.9435], ["O", 0.4129, 0.2388, 0.7709], ["O", 0.8716, 0.1766, 0.6143], ["Al", 0.4939, 0.4218, 0.537], ["O", 0.6325, 0.9146, 0.5567], ["O", 0.2961, 0.9866, 0.6057], ["Al", 0.4166, 0.8561, 0.6618], ["Al", 0.7565, 0.177, 0.6523], ["B", 0.7415, 0.9686, 0.4673], ["O", 0.1808, 0.6515, 0.978], ["Al", 0.5029, 0.3877, 0.847], ["B", 0.2589, 0.5028, 0.5408], ["O", 0.2168, 0.2604, 0.7892], ["O", 0.4928, 0.0365, 0.4957], ["O", 0.1176, 0.947, 0.9487], ["O", 0.2715, 0.6096, 0.5528], ["B", 0.317, 0.9993, 0.7227], ["O", 0.0375, 0.1107, 0.6648], ["O", 0.7361, 0.8328, 0.8899], ["O", 0.4268, 0.5111, 0.8447], ["O", 0.8334, 0.7807, 0.5429], ["Al", 0.4033, 0.9969, 0.8043], ["O", 0.8742, 0.411, 0.9678], ["O", 0.6468, 0.8875, 0.4739], ["B", 0.1043, 0.2374, 0.8014], ["B", 0.6367, 0.5939, 0.4919], ["O", 0.6054, 0.6148, 0.4534], ["O", 0.08, 0.6927, 0.5167], ["O", 0.2481, 0.3841, 0.94], ["O", 0.0676, 0.6211, 0.7695], ["O", 0.6545, 0.0575, 0.8717], ["O", 0.8134, 0.9981, 0.7557], ["O", 0.8385, 0.2384, 0.4849], ["O", 0.5169, 0.0718, 0.8212], ["B", 0.31, 0.0961, 0.5928], ["O", 0.1432, 0.6676, 0.6891], ["Al", 0.2889, 0.7349, 0.9563], ["O", 0.3197, 0.6785, 0.7629], ["Al", 0.0736, 0.7117, 0.7316], ["B", 0.5466, 0.0709, 0.8606], ["O", 0.7605, 0.3688, 0.7216], ["O", 0.4073, 0.8505, 0.8131], ["O", 0.1944, 0.7614, 0.8253], ["O", 0.3898, 0.2861, 0.8564], ["O", 0.3908, 0.863, 0.4468], ["O", 0.969, 0.0909, 0.9523], ["O", 0.5138, 0.9385, 0.6396], ["B", 0.6148, 0.3414, 0.6083], ["O", 0.0024, 0.0637, 0.478], ["O", 0.6905, 0.0672, 0.4466], ["O", 0.1064, 0.4023, 0.8714], ["O", 0.9908, 0.7231, 0.6473], ["O", 0.729, 0.6593, 0.5015], ["O", 0.987, 0.9166, 0.6598], ["B", 0.2778, 0.684, 0.6263], ["B", 0.1717, 0.2452, 0.5973], ["O", 0.8837, 0.5847, 0.5374], ["O", 0.0673, 0.7819, 0.4527], ["O", 0.3447, 0.604, 0.6417], ["Al", 0.3757, 0.1943, 0.8976], ["O", 0.2704, 0.5999, 0.8768], ["B", 0.1547, 0.9041, 0.9141], ["O", 0.7916, 0.0026, 0.5052], ["O", 0.3428, 0.3486, 0.7036], ["O", 0.3768, 0.1233, 0.5628], ["O", 0.0267, 0.319, 0.9393], ["O", 0.0715, 0.02, 0.7356], ["O", 0.8688, 0.3928, 0.4469], ["B", 0.4614, 0.8164, 0.8478], ["O", 0.6327, 0.1227, 0.9791], ["O", 0.125, 0.2624, 0.7212], ["B", 0.8859, 0.1069, 0.5816], ["O", 0.0323, 0.5826, 0.8537], ["B", 0.0986, 0.6818, 0.6533], ["O", 0.0224, 0.2905, 0.7799], ["O", 0.6298, 0.6608, 0.9812], ["B", 0.0368, 0.3158, 0.7419], ["Al", 0.9832, 0.2387, 0.6411], ["O", 0.5568, 0.3442, 0.8033], ["Al", 0.2193, 0.7303, 0.5318], ["O", 0.095, 0.3019, 0.6201], ["B", 0.8652, 0.351, 0.7057], ["Al", 0.1732, 0.0881, 0.8586], ["B", 0.8917, 0.3427, 0.4813], ["O", 0.107, 0.2404, 0.4799], ["O", 0.3992, 0.3853, 0.4523], ["Al", 0.0971, 0.3185, 0.5228], ["B", 0.9706, 0.8079, 0.674], ["O", 0.081, 0.1668, 0.8305], ["O", 0.7895, 0.1494, 0.9344], ["O", 0.2203, 0.1865, 0.8956], ["O", 0.4046, 0.2524, 0.9433], ["B", 0.4121, 0.6245, 0.6745], ["O", 0.6786, 0.3053, 0.6342], ["O", 0.1516, 0.9584, 0.8802], ["B", 0.0548, 0.6959, 0.4773], ["O", 0.2758, 0.1135, 0.7188], ["O", 0.6546, 0.081, 0.6378], ["O", 0.3265, 0.9352, 0.692], ["O", 0.8759, 0.987, 0.9004], ["B", 0.6825, 0.2827, 0.7223], ["Al", 0.1287, 0.1171, 0.7055], ["O", 0.5769, 0.2938, 0.7371], ["O", 0.5794, 0.5189, 0.5139], ["Al", 0.2749, 0.8083, 0.7816], ["O", 0.6313, 0.9634, 0.6943], ["O", 0.7115, 0.1812, 0.7061], ["O", 0.8267, 0.9004, 0.4454], ["O", 0.3948, 0.7949, 0.8777], ["O", 0.9637, 0.387, 0.5095], ["O", 0.2815, 0.7443, 0.4846], ["O", 0.1467, 0.4649, 0.529], ["B", 0.9469, 0.4091, 0.9372], ["B", 0.869, 0.9521, 0.7859], ["B", 0.0737, 0.0508, 0.9604], ["O", 0.5535, 0.3815, 0.5818], ["B", 0.3206, 0.5486, 0.8464], ["O", 0.3211, 0.7975, 0.6214], ["B", 0.8176, 0.6759, 0.53], ["O", 0.3451, 0.8502, 0.9831], ["B", 0.0889, 0.1344, 0.4653], ["Al", 0.7444, 0.0315, 0.7146], ["O", 0.1648, 0.6698, 0.6204], ["B", 0.6009, 0.9947, 0.6565], ["O", 0.6143, 0.4785, 0.9419], ["Al", 0.7664, 0.9696, 0.8642], ["O", 0.4519, 0.7273, 0.6822], ["O", 0.325, 0.4759, 0.7533], ["B", 0.0615, 0.9241, 0.7564], ["O", 0.9792, 0.9084, 0.7829], ["B", 0.0321, 0.4905, 0.8766], ["B", 0.9537, 0.0211, 0.6681], ["O", 0.4321, 0.5318, 0.6974], ["O", 0.4945, 0.2913, 0.5085], ["O", 0.5772, 0.8191, 0.8494], ["O", 0.1654, 0.2489, 0.5584], ["B", 0.8595, 0.0504, 0.9365], ["O", 0.3405, 0.2126, 0.4796], ["O", 0.8522, 0.9995, 0.5818], ["O", 0.8126, 0.9571, 0.9618], ["O", 0.959, 0.7888, 0.712], ["Al", 0.34, 0.2193, 0.8151], ["Al", 0.5554, 0.6173, 0.939], ["O", 0.4534, 0.8073, 0.5115], ["Al", 0.4245, 0.1475, 0.5176], ["O", 0.6454, 0.2871, 0.9454], ["B", 0.2817, 0.8796, 0.5932], ["Al", 0.1499, 0.3187, 0.9091], ["O", 0.2506, 0.1752, 0.6144], ["O", 0.2044, 0.7968, 0.9163], ["O", 0.4627, 0.0831, 0.8882]]}, "definitions": "The barrier for holes is the channel's valence edge less the insulator's, and that for electrons is the insulator's conduction edge less the channel's. By our own rule, the glass's valence edge passes over one filled level for every 20 anions, which in oxides usually puts it 0.2 to 0.7 eV under the highest, and with nitrogen can put it further. Its conduction edge passes over up to as many empty levels that are spread over fewer than ten atoms.", "run_times": ["r²SCAN and HSE06 on the channel's crystal in our DFT code (8 atoms): 28 s on 16 vCPUs (AMD EPYC).", "melt, quench and vibrations of the glass with PET-MAD, 6 runs (125 atoms): 2,730 to 4,845 s each on 4 vCPUs (AMD EPYC).", "r²SCAN relaxation of the glass in our DFT code, 6 runs (125 atoms): 120 to 436 s each on 16 vCPUs (AMD EPYC, Intel Xeon).", "levels of the glass in our DFT code, once with HSE06 and twice with dielectric-dependent PBE0, 6 runs (125 atoms): 251 to 324 s each on 16 vCPUs (AMD EPYC, Intel Xeon).", "melt and quench of the insulator on the channel with PET-MAD, 10 runs (275 atoms): 1,328 to 2,486 s each on 16 vCPUs (AMD EPYC).", "r²SCAN relaxation of the stack in our DFT code, 10 runs (275 atoms): 223 to 358 s each on 16 vCPUs (AMD EPYC, Intel Xeon)."]}